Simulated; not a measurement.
{"formula": "Li3NbO4", "space_group": "I-43m", "property": "core-level binding energy in X-ray photoemission", "of": {"line": "Nb 3d5/2"}, "method": {"name": "HSE06 without the valence electrons' spin–orbit coupling, with a core electron taken out of one atom in a supercell of 64 atoms, and the valence electrons relaxed (ΔSCF)", "program": "dft", "known_error": "In our tests without moments, this calculation in HSE06 put 15 measured lines of elements past Ti too low by 0.4 to 2.8 eV, so only differences between one element's crystals should be set against measurements."}, "notes": ["The hole leaves the supercell charged. The DFT code adds 0.66 eV for its periodic images, with the electrons' permittivity of 3.7 that it gives in r²SCAN.", "Counted from the valence band's top, an energy tells as much of that top as of the atom's charge, and a spectrum that is counted from the Fermi level would lie higher.", "The energies are the calculation's own, with no measured line to set their scale. In the supercell, the DFT code's search for a lower state of the electrons was off. Satellites, vibrations and surfaces are left out.", "The remaining notes are on the crystal's structure and ground state.", "In a wide-gap oxide of Ti, V, Nb, Ta, Mo or W, the gap in r²SCAN is typically 0 to 15% below the measured edge of absorption, by our tests."], "values": {"binding_energy_from_the_valence_band_top_eV": 202.68, "counted_from": "the valence band's top"}, "structure": {"cell": {"a": 8.397}, "sites": [["Li", "24g", 0.1211, 0.1211, 0.3937], ["Nb", "8c", 0.3594, 0.3594, 0.3594], ["O", "8c", 0.1134, 0.1134, 0.1134], ["O", "24g", 0.123, 0.123, 0.6372]], "relaxed_in": "r²SCAN", "starting_structure": "a measured one from the Crystallography Open Database"}, "ground_state": {"method": "r²SCAN", "program": "dft", "energy_above_hull_meV_per_atom": 0, "magnetic_order": "none"}, "notes_on_the_results": {"notes": ["The same calculation in plain r²SCAN gives 204.48 eV. Part of that difference is the core's own, and alike in all of the element's crystals."]}, "run_times": {"this_property": ["HSE06 single point (32 atoms, 16 k-points): 26 s on 16 vCPUs (AMD EPYC).", "r²SCAN DFPT permittivity and Born charges with their ground state (32 atoms, 32 k-points, 32-point k-mesh for the density and further k-points of its own for the field's response): 12 s on 16 vCPUs (AMD EPYC).", "pydefect, image-charge correction: 1 s on 4 vCPUs (AMD EPYC).", "HSE06 ΔSCF core-level binding energy from a ground state and a spin-polarised core-hole run (64 atoms, 2×2×2 k-mesh): 4.6 min on 16 vCPUs (AMD EPYC).", "r²SCAN single point (32 atoms, 16 k-points): 7 s on 4 vCPUs (AMD EPYC).", "r²SCAN ΔSCF core-level binding energy from a ground state and a spin-polarised core-hole run (64 atoms, 2×2×2 k-mesh): 28 s on 16 vCPUs (AMD EPYC).", "Together these used 92 vCPU-minutes."]}}